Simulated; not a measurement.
{"formula": "Mg5Pd6Au", "space_group": "Immm", "property": "Bader charges", "method": {"name": "r²SCAN, with Bader's analysis of the density", "program": "our DFT code", "known_error": "In our tests on over 100 crystals, our DFT code's and VASP's mean charges of an element differed by 0.01 e in the median, and by about 0.3 e at most, in perchlorates, where our DFT code's match a calculation with all the electrons."}, "notes": ["Sites are numbered by element in the order of the structure's list, and are given only where an element's atoms differ by 0.05 e or more.", "A Bader charge is not an oxidation state: in a salt it's usually smaller, and in an alloy it also counts how the atoms share the space.", "Our own script averages the atoms' charges, and gives any maximum of the density on a bond between two like atoms of a non-metal or metalloid to those atoms.", "Electrons between the atoms, as in an electride, count as an atom's unless the density has a maximum there.", "The values leave out spin–orbit coupling."], "structure": {"cell": {"a": 4.238, "b": 6.986, "c": 12.706}, "sites": [["Mg", "2a", 0, 0, 0], ["Mg", "4i", 0, 0, 0.3454], ["Mg", "4j", 0.5, 0, 0.1718], ["Pd", "4h", 0, 0.27, 0.5], ["Pd", "8l", 0, 0.2398, 0.1693], ["Au", "2d", 0.5, 0, 0.5]], "relaxed_in": "r²SCAN", "starting_structure": "a calculated one from the Alexandria database"}, "values": {"mean_charges_e": {"Mg": 1.59, "Pd": -1.2, "Au": -0.71}, "charges_of_unlike_sites_e": {"Pd1": -1.1, "Pd2": -1.26}, "mean_basin_volumes_Å3": {"Mg": 5.5, "Pd": 23.3, "Au": 21.1}}, "ground_state": {"method": "r²SCAN", "program": "our DFT code", "energy_above_hull_meV_per_atom": 0, "magnetic_order": "none"}, "run_times": {"this_property": ["Our DFT code, r²SCAN single point with Bader charges (12 atoms, 480 k-points): 13 s on 16 vCPUs (AMD EPYC)."]}}